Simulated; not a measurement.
{"formula": "Ga2O3", "space_group": "Ia-3", "property": "spin–orbit splittings at the band edges", "method": {"name": "r²SCAN with spin–orbit coupling", "program": "dft", "known_error": "In our tests on 11 semiconductors with no atom heavier than tellurium, r²SCAN's split-off energies were typically 5% under the measured ones (in Carrier and Wei, arXiv:cond-mat/0403409), while its gaps are usually too narrow, and its spin splittings have had only one test against measurement (Sakano et al., arXiv:1205.3005)."}, "notes": ["The bands, and so the gap, were made self-consistent with spin–orbit coupling, with no atom moved.", "The crystal has an inversion, which with time reversal keeps every level twofold, so no band's spins are split.", "Coordinates of k are in the reciprocal axes of the conventional cell.", "The remaining notes are on the crystal's structure and ground state.", "The gap in r²SCAN is typically 20 to 30% too narrow, by our tests."], "caution": "The crystal's structure or ground state is in some doubt; see the notes after the results.", "structure": {"cell": {"a": 9.264}, "sites": [["Ga", "8a", 0, 0, 0], ["Ga", "24d", 0.286, 0, 0.25], ["O", "48e", 0.0919, 0.1394, 0.6349]], "relaxed_in": "r²SCAN", "starting_structure": "a calculated one from the Open Quantum Materials Database"}, "values": {"r²SCAN_gap_without_the_coupling_eV": 3.26, "r²SCAN_gap_with_the_coupling_eV": 3.26, "valence_top_at": "near k = (0.42, 0.42, 0)", "conduction_bottom_at": "Γ", "valence_spin_splitting_meV": 0, "valence_spin_splitting_coefficient_α_eV_Å": 0, "conduction_spin_splitting_meV": 0, "conduction_spin_splitting_coefficient_α_eV_Å": 0}, "measured": ["Measured on Ga2O3 (β, C2/m): band gap 5.0 eV.", "Measured on Ga2O3 (beta, monoclinic, C2/m): band gap 4.85 eV.", "Measured on Ga2O3 (β): band gap 4.6 eV (bulk sample, REELS)."], "ground_state": {"method": "r²SCAN", "program": "dft", "energy_above_hull_meV_per_atom": 34, "magnetic_order": "none"}, "notes_on_the_results": {"notes": ["Without the coupling, neither edge is a threefold level that lies clear of the other bands, so no split-off energy is given.", "The remaining notes are on the crystal's structure and ground state.", "The crystal lies 34 meV per atom above another structure of this formula, a measured one (COD 2004987) in space group C2/m."]}, "run_times": {"this_property": ["r²SCAN+SOC single point with band energies (40 atoms, 3×3×3 k-mesh, with a search for the band edges over many further k-points): 19 s on 16 vCPUs (AMD EPYC)."]}}